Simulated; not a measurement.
{"formula": "Ba5P2O2", "space_group": "Ima2", "property": "point defect", "of": {"defect": "P vacancy"}, "method": {"name": "HSE06 supercell at one k-point, with the atoms held where r²SCAN+rVV10 left them after a search in PBEsol, and corrected for its size", "program": "VASP 6.6.1, with our DFT code for the band gap and the permittivities, and pydefect 0.10.1 for the correction", "known_error": "Seven anion vacancies' levels were 0.5 eV from measured ones on average."}, "notes": ["Charges from +3 to −1 were calculated, in a supercell of 54 atoms whose images lie 10.4 Å apart. There, at one mean-value k-point, away from Γ, VASP relaxed 13 defect structures with PBEsol, and then, with r²SCAN+rVV10, the best at each charge that the defect held. A relaxation stops, often at its first step in the second functional, once it is predicted to gain under 4 meV more in the first or 8 meV in the second, and that gain is counted. One that runs out of steps may have up to 50 meV left. The size correction (after Kumagai and Oba) uses a static permittivity taken as 19 to 21 by axis. In our DFT code's perturbation theory with r²SCAN a polar vibration is too near zero in frequency to fix the permittivity, and that vibration is taken as real and very soft.", "Each charge's spin was chosen at a k-point that splits degenerate levels, and in PBEsol unless another came close there, so a higher one may be the true one.", "The remaining notes are on the crystal's structure and ground state.", "The gap in r²SCAN+rVV10 is typically 20 to 30% too narrow, by our tests."], "caution": "Some of these results are doubtful; see the notes after them.", "values": {"host_band_gap_eV": 1.87, "stable_charges": [3, 2, 1, 0], "further_charges_may_be_stable": true, "transition_levels": [{"charges": "+3/+2", "above_valence_band_eV": 0.09, "below_conduction_band_eV": 1.78}, {"charges": "+2/+1", "above_valence_band_eV": 0.94, "below_conduction_band_eV": 0.93}, {"charges": "+1/0", "above_valence_band_eV": 1.61, "below_conduction_band_eV": 0.26}]}, "structure": {"cell": {"a": 20.496, "b": 7.504, "c": 7.192}, "sites": [["Ba", "4b", 0.25, 0.1206, 0], ["Ba", "8c", 0.0138, 0.2443, 0.1445], ["Ba", "8c", 0.1409, 0.5624, 0.9267], ["P", "8c", 0.1085, 0.5199, 0.3866], ["O", "4a", 0, 0, 0.4008], ["O", "4b", 0.25, 0.0676, 0.3553]], "relaxed_in": "r²SCAN+rVV10", "starting_structure": "a calculated one from the Alexandria database"}, "ground_state": {"method": "r²SCAN+rVV10", "program": "our DFT code", "energy_above_hull_meV_per_atom": 20, "magnetic_order": "none"}, "notes_on_the_results": {"notes": ["VASP then ran HSE06 on five of the defect's structures and on the perfect cell, with the atoms held. Those are the states that were stable in r²SCAN or might become so, and the hybrid hasn't tested any other charge. The valence-band top is the perfect cell's highest level, moved by r²SCAN's step from its k-point to the true top, and the gap of 1.9 eV is HSE06's by our DFT code.", "A charge of −1 isn't counted, since its last carriers may belong to the host, and stay near the defect only in so small a cell. But it may be a real state of the defect.", "As the Fermi level rises through the gap, the defect's charge seems to go from +3 to +2, then +1, then 0, then −1. (+3/+2) lies 0.09 eV above the valence-band top and 1.78 eV below the conduction-band bottom. (+2/+1) lies 0.94 eV above the valence-band top and 0.93 eV below the conduction-band bottom. (+1/0) lies 1.61 eV above the valence-band top and 0.26 eV below the conduction-band bottom. (0/−1) isn't settled, and came out 1.79 eV above the valence-band top and 0.07 eV below the conduction-band bottom.", "Counting from the valence-band top, the study from r²SCAN+rVV10's energies, in the same gap, has (+3/+2) at 0.09 eV; (+2/+1) at 0.95 eV; (+1/0) at 1.52 eV. Not all of that study's levels are settled.", "At a charge of +3, its 7 nearest Ba (at first 3.19 to 3.54 Å away) move by up to 0.5 Å outwards and 0.1 Å inwards. At a charge of +2, with one unpaired electron and 50% of the atoms' spin on four Ba, its 7 nearest Ba (at first 3.19 to 3.54 Å away) move by up to 0.3 Å outwards and 0.1 Å inwards. At a charge of +1, its 7 nearest Ba (at first 3.19 to 3.54 Å away) move by up to 0.2 Å outwards and 0.1 Å inwards. At a charge of 0, with one unpaired electron and 70% of the atoms' spin on six Ba, its 7 nearest Ba (at first 3.19 to 3.54 Å away) move by up to 0.1 Å outwards and 0.1 Å inwards. At a charge of −1, with two unpaired electrons and 71% of the atoms' spin on eight Ba, its 7 nearest Ba (at first 3.19 to 3.54 Å away) move by up to 0.3 Å outwards and 0.2 Å inwards.", "That near the valence-band top, and at so high a charge, (+3/+2) may not lie in the gap at all, given the error of the correction for the cell's size."]}, "run_times": {"this_property": ["Our DFT code, r²SCAN single point, 2 runs (18 atoms): 23 s (24 k-points) and 48 s (72 k-points) on 4 vCPUs (AMD EPYC).", "Our DFT code, r²SCAN single point with band energies, 3 runs (18 atoms, 24 k-points): from 12 s (bands at 27 k-points) to 18 s (bands at 46 k-points) on 16 vCPUs (AMD EPYC), summing to 43 s.", "Our DFT code, HSE06 single point with band energies (18 atoms, 32 k-points, bands at 1 k-point): 2.2 min on 32 vCPUs (Intel Xeon).", "Our DFT code, r²SCAN single point with band energies (18 atoms, 32 k-points, bands at 4 k-points): 41 s on 4 vCPUs (Intel Xeon).", "Our DFT code, r²SCAN DFPT Γ-point phonons, permittivity and Born charges with their ground state (18 atoms, 32 k-points, further k-points of its own for the field's response): 1.9 min on 16 vCPUs (Intel Xeon).", "Our DFT code, r²SCAN DFPT Γ-point phonons with their ground state (18 atoms, 120 k-points): 3.6 min on 16 vCPUs (Intel Xeon).", "pydefect, finite-size charge corrections, 18 runs: 2 to 4 s each on 4 vCPUs (AMD EPYC), summing to 48 s.", "Its runs, timed or not, include those on the perfect crystal, and the semilocal search for the defect's structures."]}}